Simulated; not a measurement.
{"formula": "La3InSn6", "space_group": "Cmmm", "property": "Mössbauer parameters", "of": {"nucleus": "119Sn"}, "method": {"name": "r²SCAN", "program": "dft", "known_error": "In our tests its isomer shifts missed 27 measured ones by 0.12 mm/s on average, and its splittings were typically a quarter off, and too large for tin(II)."}, "notes": ["The parameters are for atoms at rest. Velocities are for the γ ray of 23.87 keV. The splitting has the sign of eQVzz, for the excited level's tabulated quadrupole moment Q of −132 mb (Stone, IAEA, INDC(NDS)-0833, 2021). A site's number counts its element's sites in the structure's order.", "The isomer shift is against CaSnO₃ or SnO₂, from the density at the nucleus by a straight line that is fitted to the measured shifts of 27 sites. How well it ranks similar crystals hasn't been tested.", "Spin–orbit coupling is left out, which can move the gradients at and beside In and Sn. In our tests it moved some heavy elements' by next to nothing, and Bi's in Bi₂Se₃ by over half."], "values": {"sites": {"Sn1": {"isomer_shift_mm_per_s": 2.36, "quadrupole_splitting_mm_per_s": -1.86, "Vzz_1e21_V_per_m2": 21.2, "asymmetry": 0.62, "Vzz_axis": "along c"}, "Sn2": {"isomer_shift_mm_per_s": 2.36, "quadrupole_splitting_mm_per_s": -1.71, "Vzz_1e21_V_per_m2": 19.4, "asymmetry": 0.61, "Vzz_axis": "along a"}, "Sn3": {"isomer_shift_mm_per_s": 2.22, "quadrupole_splitting_mm_per_s": 1.58, "Vzz_1e21_V_per_m2": -17.7, "asymmetry": 0.68, "Vzz_axis": "along c"}}, "mean_isomer_shift_mm_per_s": 2.31}, "structure": {"cell": {"a": 4.604, "b": 26.532, "c": 4.712}, "sites": [["La", "2a", 0, 0, 0], ["La", "4i", 0, 0.182, 0], ["In", "2c", 0.5, 0, 0.5], ["Sn", "4i", 0, 0.4082, 0], ["Sn", "4j", 0, 0.0921, 0.5], ["Sn", "4j", 0, 0.2863, 0.5]], "relaxed_in": "r²SCAN", "starting_structure": "a guess, made by putting other elements into another crystal's structure, and relaxing or resizing it with learned potentials"}, "ground_state": {"method": "r²SCAN", "program": "dft", "energy_above_hull_meV_per_atom": 8, "magnetic_order": "none"}, "notes_on_the_results": {"notes": ["By Löwdin's projections, Sn1's valence shell holds 1.47 s and 2.54 p electrons, of which the p orbital along the axis of Vzz holds 0.70 electrons, and the two across it 0.92 each on average; Sn2's valence shell holds 1.47 s and 2.53 p electrons, of which the p orbital along the axis of Vzz holds 0.71 electrons, and the two across it 0.91 each on average; Sn3's valence shell holds 1.46 s and 2.73 p electrons, of which the p orbital along the axis of Vzz holds 1.07 electrons, and the two across it 0.83 each on average. These counts move charge from anions to cations, so they compare only between sites with like neighbours, and to about 0.03 electron. In our tests such counts followed large changes of a gradient, but not always those of about 10%. In a few test crystals an s electron was worth about +3.6 mm/s of shift, and a p electron −0.4."]}, "run_times": {"this_property": ["r²SCAN single point with electric field gradients, 2 runs (10 atoms): 19 s (630 k-points) and 37 s (1,440 k-points) on 16 vCPUs (AMD EPYC).", "r²SCAN single point (10 atoms, 432 k-points): 17 s on 16 vCPUs (AMD EPYC).", "Together these used 19 vCPU-minutes."]}}